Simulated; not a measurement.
{"reaction": "[Cu(H₂O)₄]⁺ + SO₃²⁻ ⇌ [Cu(SO₃)(H₂O)₂]⁻ + 2 H₂O", "what": "Binding of SO₃²⁻, to give Cu(I) with 1 × sulfite, at a net charge of −1", "ligand": {"name": "sulfite", "as_a_neutral_molecule": "H₂SO₃", "SMILES_without_its_movable_protons,_and_with_its_donors_numbered": "[O-:1][S:4]([O-:2])=[O:3]"}, "about": "An equilibrium in water at 25 °C and infinite dilution, of the sort that decides what wet etches, cleans and polishes dissolve and keep in solution. A complex here has one central atom, and is given in its lowest form found, with whatever number of bound waters that has. Ions and ligands are crossed to fill series, so many of these species would really precipitate, polymerise or react further, or form too slowly to be seen, and none of that is considered.", "series": ["Binding of SO₃²⁻, to give M(I) with 1 × sulfite, at a net charge of −1", "Binding of L, with a charge of −2, to give Cu(I) with 1 × L, at a net charge of −1", "Binding of SO₃²⁻, to give Cu(I) with n × sulfite, at a net charge of +1 − 2n"], "method": {"solvent": "There are two models of the water, both inside a continuum. The fuller one gives each solute 12 explicit outer waters, beyond any that are bound to its centre. The other has no outer waters. The continuum has no hydrogen bonds, and hydrates small or highly charged ions too weakly, so without outer waters a reaction that neutralises charge is often too favourable by many powers of ten.", "structures": "The learned potential OrbMol-v2, with a cheap continuum and corrections from DFT, searched the number of bound waters, the donors, the protons' places, the shape and the conformation. The lowest forms were then relaxed in B3LYP-D4 by PySCF, in C-PCM water with SMD's radii, with def2-SVP on H to F, def2-TZVP on heavier atoms (less the main groups' f functions), and diffuse functions on N, chalcogens and halogens. They were ranked by their free energy in ωB97M-V, the main method, less 8 kJ/mol for each bound water, which is our estimate of its gain from outer waters. The lowest was given outer waters, as were any close second and any likely form with one or two more bound waters, which may last only among outer ones. The lowest of those was then taken, by that method and the potential's vibrations, or by DFT's own where those were in doubt. It's used in every method. The model with no outer waters uses the form from which that cluster was begun, which needn't be its own lowest. Except under its clusters, a species is described below as it is with no outer waters.", "outer_waters": "The learned potential searched about 250 arrangements of the outer waters on that form, and B3LYP-D4 relaxed the whole of the likeliest cluster in which the solute keeps its protons and ligands. Its vibrations are from one-sided differences of DFT's forces, less the potential's estimate of their anharmonic error. A solute X has the chemical potential of X(H₂O)₁₂, less that of (H₂O)₁₂ at a twelfth of the liquid's concentration. One minimum so stands for the liquid's many arrangements. Bound waters may come off as it relaxes, which leaves more than 12 outer ones, and those further ones are subtracted at water's own chemical potential. The solute's conformation isn't searched again among the waters, so it may keep an inner hydrogen bond that they would really open. A free ligand, or an ion with only water's ligands, usually has the mean of two or three independent searches. Any CCSD(T) value with outer waters is ωB97M-V's, plus what CCSD(T) changes in the reaction without them, in which each proton is for this counted as H₃O⁺ less H₂O. There is none if a species has another form among the waters.", "free_energies": "All methods share the terms for nuclear motion: a rigid rotor with B3LYP-D4's unscaled harmonic vibrations, from differences of its forces, with Grimme's free-rotor entropy for modes under about 100 cm⁻¹. Small imaginary wavenumbers, which waters' nearly free turns often give, count as real. The terms include the spin's multiplicity and the symmetry number, which for a complex and its clusters is that of its donors on the nearest ideal polyhedron, halved if it's chiral and its ligand isn't. A linear complex has the whole molecule's, if that is larger. Other forms, conformers and orbital degeneracy aren't counted. Solutes are at 1 mol/L, and water is the pure liquid.", "energies": "Final energies are single points by PySCF, in the def2-TZVPD basis with density fitting, in SMD's continuum of water at 25 °C, with SMD18's radii for Br and I and at least 2 Å for each metal. Elements past Kr have def2's scalar-relativistic core potentials, and there is no other relativity, no spin–orbit coupling and no counterpoise correction. The second continuum is C-PCM, with 1.2 times the van der Waals radii (1.32 Å for H, and at least 2.4 Å for metals) and no surface tensions. The values in a vacuum are on the same structures. There most ions with two or more negative charges don't bind their last electrons, which only the basis holds in. CCSD(T) is a composite estimate of its basis limit in a vacuum, with ωB97M-V's solvation energy added: Hartree–Fock in quadruple zeta, MP2's correlation extrapolated from triple and quadruple zeta (both by PySCF), and Psi4's DLPNO-CCSD(T) less its local MP2 in triple zeta, with its normal cut-offs, but for a tight one on pairs and looser ones on triples. The bases are jun-cc-pV(n+d)Z for H, B to F and Al to Cl, cc-pwCVnZ for the d block, and aug-cc-pwCVnZ less its highest diffuse shell for the heavier p block, with core potentials from Cu on. The d block's outer cores and the heavier p block's d shells are correlated, and other cores are frozen. On 14 small reactions of ours, the local approximation was 0.014 eV (0.6% of their mean size) from canonical CCSD(T) on average, and at most 0.04 eV (3%), and bound every complex a little too weakly.", "water": "With outer waters, a water molecule's chemical potential is the step from (H₂O)₁₂ to (H₂O)₁₃, by the means of about 16 searches of each. Without them, it's that of one molecule in the continuum, at 55.34 mol/L.", "properties": "Charges, spins and Wiberg's bond orders are of ωB97M-V's orbitals in SMD, in intrinsic atomic orbitals that are built on the free atoms' Hartree–Fock orbitals. The frontier levels are that calculation's too, where the lowest empty one is often a diffuse state, and the dipole is about the centre of mass.", "tests": "Of 464 species that were searched again with twice the starts, 13 came out over 14 kJ/mol lower with outer waters, which is 2.5 powers of ten in a constant, and 13 as much higher. The largest fall was 25 kJ/mol. Of 925 searches of outer waters on ions that had several, 1 ended over 25 kJ/mol above their middle one, or the lower of two. Such a stray is left out, but wouldn't be noticed in a complex with a ligand, which nearly always has only one. In 189 reactions with no outer waters, ωB97M-V/def2-QZVPPD was 2.9 kJ/mol from the main method on average (4.2% of their free energies' mean size). In 189 reactions with no outer waters, ωB97M-V by Psi4 was 0.9 kJ/mol from the main method on average (1.3% of their free energies' mean size).", "runs": "The runs below include those on rival forms, whose warnings needn't apply to the forms that are used."}, "results": [{"model": "with 12 outer waters", "equation": "[Cu(H₂O)₄]⁺ + SO₃²⁻ ⇌ [Cu(SO₃)(H₂O)₂]⁻ + 2 H₂O", "known_error": "Against 553 binding constants that were measured, or follow from measured constants, ωB97M-V's values with 12 outer waters were 2.5 powers of ten off on average (50% of their mean size), with a mean error of +1.8. The other methods' average misses were: PBE0-D3(BJ) 3.3, r²SCAN-D4 2.9, CCSD(T) 2.5 (on 131). Between like-charged cases that differ only in the ion or the ligand, the 2741 changes were off by 67% of their measured mean size, and 92% of the 1754 of a power of ten or more had the right sign. Within one oxidation state, the 2708 changes were off by 67% of their measured mean size, and 92% of the 1736 of a power of ten or more had the right sign. The check of ωB97M-V, whose marks were 2 powers of ten, 50% and 85%, was missed. For the 172 with a ligand that we class, like this one, as binding by two donors, the mean error was +2.3, with a standard deviation of 1.8. For the 7 with this case's charges, the mean error was +0.3, with a standard deviation of 2.8. For the 5 with this ion, the mean error was −1.1, with a standard deviation of 1.3. Too few have this ligand to give an error for those.", "scatter": "Independent searches of one solute's outer waters scatter by about 6 kJ/mol, which here is a standard deviation of about 1.4 in the value.", "log₁₀ K of binding": {"ωB97M-V": 5.4, "PBE0-D3(BJ)": 8.4, "r²SCAN-D4": 8.8}, "agreement": "The 3 methods agree in sign, and span 3.4, or 63% of ωB97M-V's value. They share the structures and the model of the water, whose errors aren't in that spread."}, {"model": "with no outer waters", "equation": "[Cu(H₂O)₄]⁺ + SO₃²⁻ ⇌ [Cu(SO₃)(H₂O)]⁻ + 3 H₂O", "known_error": "Against 553 binding constants that were measured, or follow from measured constants, ωB97M-V's values with no outer waters were 9.3 powers of ten off on average (185% of their mean size), with a mean error of +9.3. The other methods' average misses were: PBE0-D3(BJ) 10.0, r²SCAN-D4 10.1, LC-ωPBE-D3(BJ) 10.4, CCSD(T) 9.1 (on 188). Between like-charged cases that differ only in the ion or the ligand, the 2741 changes were off by 121% of their measured mean size, and 93% of the 1754 of a power of ten or more had the right sign. Within one oxidation state, the 2708 changes were off by 120% of their measured mean size, and 93% of the 1736 of a power of ten or more had the right sign. The check of ωB97M-V, whose marks were 2 powers of ten, 50% and 85%, was missed. For the 172 with a ligand that we class, like this one, as binding by two donors, the mean error was +9.8, with a standard deviation of 4.6. For the 7 with this case's charges, the mean error was +9.1, with a standard deviation of 3.3. For the 5 with this ion, the mean error was +1.9, with a standard deviation of 2.8. Too few have this ligand to give an error for those.", "log₁₀ K of binding": {"ωB97M-V": 13.7, "PBE0-D3(BJ)": 16.8, "r²SCAN-D4": 17.9, "LC-ωPBE-D3(BJ)": 17.0, "CCSD(T)": 19.9}, "agreement": "The 5 methods agree in sign, and span 6.2, or 45% of ωB97M-V's value. They share the structures and the model of the water, whose errors aren't in that spread.", "in_another_continuum": {"ωB97M-V in C-PCM": 14.1}}], "free_energy's_parts_kJ_per_mol": {"ωB97M-V energy in a vacuum": -798.5, "ωB97M-V SMD solvation": 747.1, "B3LYP-D4 nuclear motion, with spin and symmetry": -26.6, "total with no outer waters": -78.0, "ωB97M-V change to the model with outer waters": 47.2, "total with 12 outer waters": -30.8}, "species": [{"species": "[Cu(H₂O)₄]⁺", "spin": "singlet", "coordination_number": 4, "shape": "tetrahedral", "bonds_to_the_centre": [{"donor": "H₂O", "B3LYP-D4_lengths_Å": [2.13, 2.135, 2.158, 2.171], "ωB97M-V_bond_orders": [0.12, 0.11, 0.1, 0.1]}], "ωB97M-V_charges_e": {"Cu": 0.76, "H₂O, on average": 0.06}, "most_positive_proton": {"on": "O", "ωB97M-V_charge_e": 0.43, "B3LYP-D4_bond_length_Å": 0.97}, "ωB97M-V_levels_eV": {"highest filled": -8.526, "lowest empty": 0.333}, "ωB97M-V_dipole_D": 4.19, "ωB97M-V_SMD_solvation_energy_kJ_per_mol": -285.2, "CCSD_T1_diagnostic": 0.0129, "B3LYP-D4_zero_point_energy_kJ_per_mol": 247.7, "B3LYP-D4_symmetric_stretch_of_the_bonds_to_the_centre_cm⁻¹": 277, "symmetry_number": 12, "searched": {"relaxations by the learned potential": 264, "constitutions ranked by DFT": 9, "forms that DFT began to relax": 6}, "other_forms": [{"form": "[Cu(H₂O)₃]⁺", "spin": "singlet", "shape": "T-shaped", "donors": {"H₂O": 3}, "free_energy_above_it_with_no_outer_waters_kJ_per_mol": {"ωB97M-V": -3.2, "PBE0-D3(BJ)": -3.8, "r²SCAN-D4": -4.4, "LC-ωPBE-D3(BJ)": -6.5}}, {"form": "[Cu(H₂O)₂]⁺", "spin": "singlet", "shape": "linear", "donors": {"H₂O": 2}, "free_energy_above_it_with_no_outer_waters_kJ_per_mol": {"ωB97M-V": -0.9, "PBE0-D3(BJ)": -2.3, "r²SCAN-D4": 0.8, "LC-ωPBE-D3(BJ)": -6.2}}], "forms_compared_with_outer_waters": {"about": "Each is from its own search, and as DFT left it. Their free energies are by ωB97M-V and the learned potential's vibrations, and are unsure by about 10 kJ/mol. ", "forms": [{"form": "[Cu(H₂O)₄]⁺", "spin": "singlet", "shape": "tetrahedral", "donors": {"H₂O": 4}, "free_energy_kJ_per_mol": 0}, {"form": "[Cu(H₂O)₃]⁺", "spin": "singlet", "shape": "trigonal planar", "donors": {"H₂O": 3}, "free_energy_kJ_per_mol": 6}]}, "its_clusters_with_outer_waters": [{"hydrogen_bonds_given_to_the_outer_waters": 8, "hydrogen_bonds_taken_from_them": 4, "ωB97M-V_charge_on_them_e": 0.31, "B3LYP-D4_bonds_to_the_centre_Å": {"H₂O": [2.062, 2.175, 2.176, 2.201]}, "ωB97M-V_chemical_potential_less_that_with_no_outer_waters_kJ_per_mol": -1.8}, {"hydrogen_bonds_given_to_the_outer_waters": 8, "hydrogen_bonds_taken_from_them": 4, "ωB97M-V_charge_on_them_e": 0.32, "B3LYP-D4_bonds_to_the_centre_Å": {"H₂O": [2.064, 2.183, 2.183, 2.208]}, "ωB97M-V_chemical_potential_less_that_with_no_outer_waters_kJ_per_mol": -3.8}]}, {"species": "SO₃²⁻", "spin": "singlet", "ωB97M-V_most_negative_donor's_charge_e": -1.2, "ωB97M-V_levels_eV": {"highest filled": -7.497, "lowest empty": 1.403}, "ωB97M-V_dipole_D": 2.82, "ωB97M-V_SMD_solvation_energy_kJ_per_mol": -1006.7, "CCSD_T1_diagnostic": 0.023, "B3LYP-D4_zero_point_energy_kJ_per_mol": 24.2, "symmetry_number": 3, "searched": {"relaxations by the learned potential": 176, "constitutions ranked by DFT": 1, "forms that DFT began to relax": 4}, "its_clusters_with_outer_waters": [{"hydrogen_bonds_given_to_the_outer_waters": 0, "hydrogen_bonds_taken_from_them": 9, "ωB97M-V_charge_on_them_e": -0.74, "ωB97M-V_chemical_potential_less_that_with_no_outer_waters_kJ_per_mol": -51.6}, {"hydrogen_bonds_given_to_the_outer_waters": 0, "hydrogen_bonds_taken_from_them": 8, "ωB97M-V_charge_on_them_e": -0.67, "ωB97M-V_chemical_potential_less_that_with_no_outer_waters_kJ_per_mol": -49.1}, {"hydrogen_bonds_given_to_the_outer_waters": 0, "hydrogen_bonds_taken_from_them": 9, "ωB97M-V_charge_on_them_e": -0.72, "ωB97M-V_chemical_potential_less_that_with_no_outer_waters_kJ_per_mol": -54.0}]}, {"species": "[Cu(SO₃)(H₂O)]⁻", "spin": "singlet", "coordination_number": 2, "shape": "linear", "opposite_each_other": ["H₂O and S of SO₃"], "bonds_to_the_centre": [{"donor": "S of SO₃", "B3LYP-D4_lengths_Å": [2.179], "ωB97M-V_bond_orders": [0.47]}, {"donor": "H₂O", "B3LYP-D4_lengths_Å": [1.948], "ωB97M-V_bond_orders": [0.15]}], "ωB97M-V_charges_e": {"Cu": 0.55, "SO₃": -1.64, "H₂O": 0.09}, "most_positive_proton": {"on": "O", "ωB97M-V_charge_e": 0.446, "B3LYP-D4_bond_length_Å": 0.973}, "ωB97M-V_levels_eV": {"highest filled": -8.386, "lowest empty": 0.663}, "ωB97M-V_dipole_D": 21.18, "ωB97M-V_SMD_solvation_energy_kJ_per_mol": -452.4, "CCSD_T1_diagnostic": 0.0228, "B3LYP-D4_zero_point_energy_kJ_per_mol": 95.4, "symmetry_number": 1, "searched": {"relaxations by the learned potential": 220, "constitutions ranked by DFT": 25, "forms that DFT began to relax": 9}, "B3LYP-D4_harmonic_wavenumbers_cm⁻¹": "76 82 90 182 184 238 416 440 465 470 610 619 958 999 1001 1583 3731 3799", "B3LYP-D4_atoms_Å": "Cu 0.000 0.000 0.000; O -2.697 1.391 0.193; S -1.850 0.486 1.045; O -2.618 -0.774 1.337; O -1.542 1.183 2.341; O 1.631 -0.420 -0.978; H 1.913 -1.351 -0.937; H 2.414 0.102 -0.729", "forms_compared_with_outer_waters": {"about": "Each is from its own search, and as DFT left it. Their free energies are by ωB97M-V and the learned potential's vibrations, and are unsure by about 10 kJ/mol. ", "forms": [{"form": "[Cu(SO₃)(H₂O)₂]⁻", "spin": "singlet", "shape": "trigonal planar", "donors": {"S of SO₃": 1, "H₂O": 2}, "free_energy_kJ_per_mol": 0}, {"form": "[Cu(SO₃)(H₂O)₂]⁻", "spin": "singlet", "shape": "T-shaped", "donors": {"S of SO₃": 1, "H₂O": 2}, "free_energy_kJ_per_mol": 2}]}, "its_clusters_with_outer_waters": [{"its_form_in_this_cluster": {"form": "[Cu(SO₃)(H₂O)₂]⁻", "spin": "singlet", "shape": "trigonal planar", "donors": {"S of SO₃": 1, "H₂O": 2}}, "hydrogen_bonds_given_to_the_outer_waters": 2, "hydrogen_bonds_taken_from_them": 7, "ωB97M-V_charge_on_them_e": -0.32, "B3LYP-D4_bonds_to_the_centre_Å": {"S of SO₃": [2.201], "H₂O": [2.039, 2.118]}, "ωB97M-V_chemical_potential_less_that_with_no_outer_waters_kJ_per_mol": -34.3}], "the_first_cluster's_B3LYP-D4_atoms_Å": "Cu 0.000 0.000 0.000; O -2.838 0.652 1.164; S -1.438 0.326 1.634; O -1.535 -0.870 2.555; O -0.966 1.509 2.480; O 1.955 -0.532 -0.223; H 2.343 -0.814 0.654; H 2.525 0.178 -0.558; O -3.817 3.318 -1.853; H -3.713 3.416 -0.869; H -3.097 3.841 -2.235; O 1.412 0.700 5.356; H 2.156 0.807 5.967; H 1.689 1.120 4.503; O -2.879 -0.492 4.933; H -2.464 -0.708 4.063; H -2.342 0.280 5.226; O 2.807 -1.435 2.122; H 2.063 -1.500 2.782; H 3.529 -0.985 2.585; O 0.760 -1.615 3.888; H -0.060 -1.334 3.415; H 0.959 -0.881 4.509; O -5.314 0.546 4.176; H -4.449 0.169 4.477; H -5.921 0.384 4.913; O -3.161 0.625 -1.601; H -3.396 1.563 -1.792; H -3.098 0.591 -0.617; O 1.765 1.666 2.824; H 0.794 1.612 2.649; H 2.139 0.915 2.335; O -3.548 3.331 0.855; H -2.694 3.765 1.079; H -3.352 2.377 1.005; O -1.209 1.724 5.221; H -0.314 1.408 5.470; H -1.185 1.695 4.236; O -0.956 4.090 1.602; H -0.888 3.146 1.887; H -0.370 4.162 0.834; O -0.577 0.129 -2.034; H -0.143 0.846 -2.521; H -1.548 0.366 -1.996"}], "run_times": ["a search by a learned potential (OrbMol-v2, with a cheap continuum), with single points by B3LYP-D4 in C-PCM water in PySCF, 3 runs (3 to 16 atoms): 18 to 95 s each on 8 vCPUs (AMD EPYC).", "relaxation of the likeliest forms by B3LYP-D4 in C-PCM water, in PySCF, 3 runs (3 to 13 atoms): 17 to 356 s each on 4 vCPUs (AMD EPYC).", "a search by a learned potential (OrbMol-v2, with a cheap continuum), with single points and forces by B3LYP-D4 in C-PCM water in PySCF (13 atoms): 83 s on 8 vCPUs (AMD EPYC).", "vibrations by B3LYP-D4 in C-PCM water, in PySCF, 6 runs (3 to 13 atoms): 5 to 208 s each on 4 vCPUs (AMD EPYC).", "def2-TZVPD single points in PySCF, in four functionals in SMD water, and in ωB97M-V also in C-PCM and a vacuum, 8 runs (3 to 13 atoms): 11 to 311 s each on 4 vCPUs (AMD EPYC, Intel Xeon).", "a search of outer waters by a learned potential (OrbMol-v2, with a cheap continuum), 9 runs (40 to 50 atoms): 334 to 790 s each on 32 vCPUs (AMD EPYC, Intel Xeon).", "relaxation with outer waters by B3LYP-D4 in C-PCM water, in PySCF, 9 runs (40 to 50 atoms): 340 to 1,011 s each on 16 vCPUs (AMD EPYC, Intel Xeon).", "def2-TZVPD single points in PySCF, in three functionals in SMD water, 6 runs (44 to 50 atoms): 637 to 1,025 s each on 16 vCPUs (AMD EPYC).", "vibrations with outer waters by B3LYP-D4 in C-PCM water, in PySCF, 8 runs (40 to 49 atoms): 1,008 to 1,847 s each on 32 vCPUs (AMD EPYC, Intel Xeon).", "def2-TZVPD single points in PySCF, in three functionals in SMD water, 3 runs (40 atoms): 898 to 1,031 s each on 8 vCPUs (AMD EPYC).", "a search by a learned potential (OrbMol-v2, with a cheap continuum), with single points and forces by B3LYP-D4 in C-PCM water in PySCF (14 atoms): 263 s on 16 vCPUs (AMD EPYC).", "relaxation of the likeliest forms by B3LYP-D4 in C-PCM water, in PySCF (14 atoms): 560 s on 8 vCPUs (AMD EPYC).", "a search for forms with more bound waters by a learned potential (OrbMol-v2, with a cheap continuum), with single points by B3LYP-D4 in C-PCM water in PySCF (14 atoms): 48 s on 8 vCPUs (Intel Xeon)."]}